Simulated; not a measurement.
{"fragment": "NH2", "formula": "H2N", "covered_by": "N*, 12 in the cell, or 7.9 a nm²", "face": "TaSi₂(10-12)", "about": "Part of a network of reactions for the thermal atomic layer deposition of TaSi2 on itself. The slab was cut from the crystal at rev-vdW-DF2's lattice (a = 4.800, c = 6.586 Å), and is 7.6 Å thick, with its lowest 52% of atoms held and Si outermost. In rev-vdW-DF2 it had the lowest surface energy of 24 endings of 6 low-index faces that aren't polar, each in its smallest cell, at chemical potentials midway between those of the film's equilibria with its two neighbouring solids. In rev-vdW-DF2's tests of this slab with Cl, CO and an adatom, a finer k-mesh than the energies' moved an energy of adsorption by up to 0.009 eV (0.6%), a wider cell (where the site was the same) by 0.01 eV (0.7%), and more held layers by 0.06 eV (3.8%), where the percentages are of those energies' mean size.", "method": "Plane-wave PAW DFT in our DFT code. rev-vdW-DF2 made the structures and vibrations, from starts that learned potentials proposed, and r²SCAN+rVV10, optB88-vdW and RPBE are single points on those structures. optB88-vdW is close kin to rev-vdW-DF2, so their agreement shows little. RPBE has no dispersion, so it binds large fragments too weakly, to the slab and to each other. A star marks what is adsorbed. Energies are electronic, with no zero-point energy unless they say so. PET-MAD ran with D3 dispersion. The slab is Ta27Si60, with its lowest 45 atoms held, in a cell of 1.53 nm² by 22.5 Å, with a dipole correction. Its k-mesh is 2×2 shifted for structures and 3×3 shifted for energies, which are extrapolated from a Gaussian smearing of 0.2 eV. Each energy had a search for lower electronic states. rev-vdW-DF2's also tested for a magnet, and the other methods have spin only where it found one. In a bond or a structure the slab's atoms are marked (s) and the layer's (l), and z is from the slab's highest atom under the layer alone. Atoms count as bonded within 1.22 times the sum of their covalent radii plus 0.1 Å, and hollows of different stacking aren't told apart. Wavenumbers are with the slab held still, so by the reduced mass the stretch of a bond to one of its atoms is too low, by up to about half where that atom is much the lighter. The layer is held still too, so the stretch of a heavy atom's bond to one of its light atoms can be several times too low. The layer's copies are spectators, and whatever the equation names is added to them. Every structure has that same count, which stay whole on the slab but are arranged anew, and its energy is taken against the layer alone, as its own search arranged it, which needn't be the lowest way. What is added can squeeze the spectators into the rest of a small cell, which can cost more than on a wide face at this coverage. Only a metal atom that is added, bare or in a complex, may bond to spectators, and not if one of its ligands is their like. Any other bond to one counts as another species, and so as another step. Whether such a layer would form, or last at a process's temperature, isn't tested here.", "the_layer_alone_in_rev-vdW-DF2": {"copies_by_their_bonds": {"N to 1 Si and 2 Ta": 6, "N to 2 Si and 1 Ta": 5, "N to 2 Si": 1}, "copies_under_a_slab_atom": 1, "it_rebuilds_the_face": "It moves atoms of the slab by up to about 1.3 Å."}, "known_errors": ["Against 9 binding energies of H, O and small molecules on Ru, Rh and Ir, derived from measurements, the mean absolute error was 0.33 eV (29% of the mean size) in rev-vdW-DF2, 0.49 (43%) in r²SCAN+rVV10, 0.33 (29%) in optB88-vdW and 0.29 (25%) in RPBE. In rev-vdW-DF2, all of them were too strong. RPBE's error is mostly that of NH₃ and two alkanes, which it binds too weakly or not at all. In rev-vdW-DF2, 7 differences between them of over 0.2 eV (0.61 on average) were 25% off, and 100% had the right sign. So rev-vdW-DF2 missed our pass mark (0.2 eV and 25%, with differences under 50% off and 85% right in sign). Trends between faces are barely tested. No measured case had a halogen, a precursor or a large ligand, or was on Mo or a compound.", "That check is of clean faces. Among spectators only two values were checked, water's binding among O on Ru and CO's barrier to burning among O on Rh (with 0.44 of a layer, against the measured 0.5), and the mean absolute error was 0.18 eV (20% of the mean size) in rev-vdW-DF2, 0.33 (37%) in r²SCAN+rVV10, 0.18 (21%) in optB88-vdW and 0.27 (30%) in RPBE. These are too few for a pass.", "A lower arrangement may exist. A fragment that is no step's reactant has seldom had such a start.", "Of 161 random states and tops on covered faces, a search twice as long from another seed found one lower by over 0.1 eV for 29 (18%), by 1.12 eV at most, and only a higher one for 25. It found one for 1 of the 2 that had none.", "In 14 random cases with no spin in the narrower cells, VASP's r²SCAN+rVV10 gave the saddles' heights over their two ends within 0.008 eV of this program's on average (1.0% of their mean size), and 0.04 eV at worst."], "search": "The learned potential PET-MAD relaxed 118 starts, and then 64 changes to the lowest. Some were set aside, as one of the slab's atoms left its site (6 starts); it bonded to a spectator (2 starts). Another learned potential relaxed the lowest again. DFT relaxed 4 of the proposed structures.", "reaction": "NH3(g) → NH2* + 0.5 H2(g)", "its_energy_eV": {"covered": {"rev-vdW-DF2": -1.33, "r²SCAN+rVV10": -1.6, "optB88-vdW": -1.34, "RPBE": -0.81, "range": "0.79 eV, 62% of their mean size (0.27 eV without RPBE)", "signs": "agree"}, "clean": {"rev-vdW-DF2": -1.23, "r²SCAN+rVV10": -1.36, "optB88-vdW": -1.24, "RPBE": -0.74}}, "rise_from_the_clean_face_eV": {"rev-vdW-DF2": -0.1, "r²SCAN+rVV10": -0.24, "optB88-vdW": -0.11, "RPBE": -0.08, "range": "0.16 eV, 121% of their mean size (0.14 eV without RPBE)", "signs": "agree"}, "in_rev-vdW-DF2": {"bonded": "N to 2 Si", "bonded_on_the_clean_face": "N to 1 Si and 1 Ta", "bonds_to_the_slab_Å": {"N1–Si(s)": [1.82, 1.95]}, "own_bonds_Å": {"N1–H2": 1.03, "N1–H3": 1.03}, "bader_charge_e": -0.79, "bader_charges_e": {"N1": -1.58, "H2": 0.4, "H3": 0.4}, "work_function_eV": {"the_layer_alone": 4.95, "with_it": 4.69}, "wavenumbers_cm-1": "234 399 564 668 892 915 1483 3289 3385", "to_the_nearest_spectators_Å": ["N1–N(l) 2.75", "N1–N(l) 2.82", "N1–N(l) 2.89"], "structure_Å": "N1 0.00 0.00 0.30; H2 0.57 -0.43 1.05; H3 -0.96 0.16 0.64; Si(s) 0.02 -1.19 -1.25; Si(s) 0.76 1.48 -0.42; N(l) 2.39 1.05 -0.58; N(l) -0.89 -2.51 -0.63; N(l) 0.12 2.89 0.25"}, "notes_on_the_results": {"doubts": ["NH2*, with the layer, moves an atom of the slab by about 1.16 Å, so it doesn't simply lie on the face as that was cut."]}, "run_times": ["a search for a fragment's layers with the learned potential PET-MAD (117 atoms): 6,160 s on 16 vCPUs (AMD EPYC).", "anneals by molecular dynamics, and relaxations with a learned potential, and not DFT (99 atoms): 91 s on one shared H100.", "relaxations with a learned potential, and not DFT, 2 runs (99 to 102 atoms): 1 s each on one shared H100.", "rev-vdW-DF2 relaxation of a slab in our DFT code, 9 runs (99 to 102 atoms): 143 to 488 s each on 16 vCPUs (AMD EPYC, Intel Xeon).", "rev-vdW-DF2 single point on a slab in our DFT code, with a search for lower electronic states, 4 runs (99 to 102 atoms): 27 to 559 s each on 16 vCPUs (AMD EPYC, Intel Xeon).", "a search for a fragment's poses with the learned potential PET-MAD (90 atoms): 368 s on 16 vCPUs (Intel Xeon).", "a search for a fragment's poses among spectators with the learned potential PET-MAD (102 atoms): 832 s on 16 vCPUs (Intel Xeon).", "r²SCAN+rVV10 single point on a slab in our DFT code, with a search for lower electronic states, 2 runs (99 to 102 atoms): 283 to 290 s each on 16 vCPUs (AMD EPYC, Intel Xeon).", "optB88-vdW single point on a slab in our DFT code, with a search for lower electronic states, 2 runs (99 to 102 atoms): 90 to 105 s each on 16 vCPUs (AMD EPYC, Intel Xeon).", "RPBE single point on a slab in our DFT code, with a search for lower electronic states, 2 runs (99 to 102 atoms): 68 to 132 s each on 16 vCPUs (AMD EPYC, Intel Xeon).", "rev-vdW-DF2 force constants of an adsorbate by finite differences in our DFT code (102 atoms): 500 s on 16 vCPUs (Intel Xeon)."]}